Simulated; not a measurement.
{"formula": "MgPuF6", "space_group": "C2/m", "property": "relaxed structure and formation energy", "method": {"name": "r²SCAN+U (U = 1 eV on Pu)", "program": "dft", "known_error": "On 18 oxides and halides of Np and Pu in our tests, each left out of the fit of its elements' energies, it missed measured formation enthalpies by 0.04 eV per atom on average, but, partly against estimated enthalpies, it put some halides 0.05 to 0.27 too low."}, "notes": ["A learned potential took the relaxation's first steps, and DFT finished it. No distortion of lower symmetry was looked for, except any that an order of spins or orbitals brings, so the crystal may be unstable against one.", "The values with spin–orbit coupling rest on a further run, with no atom moved and the spins started along c. All the others leave it out.", "The hull is built from a list of measured and predicted phases of these elements, in the same method. Most of those were relaxed by a learned potential and then loosely by DFT, which in a few left the potential's cell as it was.", "The energies of the metals with a U, and of O₂, F₂ and Cl₂, each have a shift that is fitted to measured formation enthalpies.", "The density takes Pu's mass number as 244.", "A label such as F1 counts that element's sites, in the structure's order.", "The formation energy is relative to hcp Mg, Pu's fitted energy and F₂'s fitted energy.", "The moments on plutonium are the spins alone, without the orbital moment, which opposes the spin and is usually as large or larger. The real moments on plutonium, and their order, may be quite different, or they may vanish.", "Plutonium has no stable isotope, so this crystal is radioactive.", "The formation energy isn't corrected for spin–orbit coupling.", "In our tests on NpO₂ and PuO₂, the gap in r²SCAN+U was 0.9 to 1.4 eV too narrow (against the measured gaps in McCleskey et al., J. Appl. Phys. 113, 013515, 2013).", "r²SCAN+U can choose the wrong magnetic order, or give one to a crystal that really has none."], "caution": "Some of these results are doubtful; see the notes after them.", "structure": {"cell": {"a": 9.706, "b": 5.783, "c": 5.739, "beta": 123.66}, "sites": [["Mg", "2a", 0, 0, 0], ["Pu", "2d", 0, 0.5, 0.5], ["F", "4i", 0.2359, 0, 0.3175], ["F", "8j", 0.0463, 0.2418, 0.8082]], "relaxed_in": "r²SCAN+U (U = 1 eV on Pu)", "before_relaxation": {"source": "a calculated one from the Open Quantum Materials Database", "space_group": "Fm-3m", "cell": {"a": 8.092}, "sites": [["Mg", "4a", 0, 0, 0], ["Pu", "4b", 0.5, 0.5, 0.5], ["F", "24e", 0.2379, 0, 0]]}}, "values": {"formation_energy_eV_per_atom": -3.816, "energy_above_hull_meV_per_atom": 59, "band_gap_eV": 2.22, "gap_is_direct": false, "least_direct_gap_eV": 2.28, "density_g_per_cm3": 4.74, "volume_Å3_per_atom": 16.76, "magnetic_order": "ferromagnetic", "kind_of_order_is_decided_in_this_method": false, "net_moment_μB_per_formula_unit": 4.0, "band_gap_with_spin_orbit_eV": 2.17, "dimensions_of_bonding": 3, "is_polar": false, "nearest_neighbours_Å": {"Mg–F": 1.98, "Pu–F": 2.16}, "neighbours": {"Mg": "6 F at 1.98 Å [MgF₆ octahedron]", "Pu": "6 F (4 at 2.16 and 2 at 2.17 Å) [PuF₆ octahedron]", "F1": "1 Mg at 1.98 Å and 1 Pu at 2.17 Å", "F2": "1 Mg at 1.98 Å and 1 Pu at 2.16 Å"}, "lowest_mixture_of_other_formulas": [{"formula": "PuF4", "space_group": "C2/c", "share_of_atoms": 0.625, "formation_energy_eV_per_atom": -3.89, "structure_is_from": "the Materials Project"}, {"formula": "MgF2", "space_group": "P4_2/mnm", "share_of_atoms": 0.375, "formation_energy_eV_per_atom": -3.849, "structure_is_from": "the Materials Project"}], "energy_above_that_mixture_meV_per_atom": 59}, "notes_on_the_results": {"notes": ["The lowest orders that were compared lie within 1 meV per magnetic atom of each other, so in this method the crystal would order only below about 10 K, if at all, unless other pairs of spins couple more strongly.", "The crystal's relaxation moved far from the starting structure.", "The crystal's relaxation began in space group Fm-3m with 8 atoms in the primitive cell, and didn't keep that symmetry.", "Through its 6 F, Mg shares corners with 6 Pu. Through its 6 F, Pu shares corners with 6 Mg.", "Another structure of this formula, one from OQMD in space group Fm-3m, lies 2 meV per atom above the crystal, which counts as a tie, and its volume is about 6% larger.", "The magnetic order is undecided, since the lowest states are too close to rank with confidence.", "Occupations of the f shells' natural orbitals, out of 1 for each spin, with U = 1 eV on Pu: Pu, majority 0.99 × 3, 0.98, 0.12 × 2, 0.06 and minority 0.10 × 2, 0.09, 0.04 × 3, 0.00. These 5f orbitals are found without spin–orbit coupling, which would mix them, so the real states are combinations of them.", "The electrons with a U may settle in several states, and this is the lowest that a search found in this cell. The orbitals with a U have less symmetry than the starting structure, and the atoms were free to follow. An order of f orbitals can distort a crystal far more here than it really does.", "The band gap is indirect, from Γ to the zone-boundary point k = (0, 0, 0.5). Both edges of the gap belong to the majority spin. The least direct gap within one spin lies at Γ. Here k is in the reciprocal axes of the conventional cell."]}, "run_times": {"relaxation_and_ground_state": ["The learned potential PET-OMat, first guess at the structure, which DFT may not use (8 atoms): 11 s on 4 vCPUs (AMD EPYC).", "r²SCAN+U single point, 14 runs (spin-polarised): from 9 s (8 atoms, 4×4×4 k-mesh) to 29 s (16 atoms, 24 k-points, light settings) on 4 vCPUs (Intel Xeon), summing to 4.9 min.", "r²SCAN+U single point, 3 runs (spin-polarised): from 12 s (8 atoms, 300 k-points) to 47 s (8 atoms, 384 k-points) on 16 vCPUs, summing to 1.7 min.", "r²SCAN+U search for the lowest filling of the orbitals, 3 runs (8 atoms, spin-polarised, light settings): from 13 s to 87 s (both of those: 3×3×3 k-mesh) on 4 vCPUs (Intel Xeon), summing to 2.3 min.", "r²SCAN+U relaxation, 2 runs (8 atoms, 4×4×4 k-mesh, spin-polarised): 56 s (5 steps) and 76 s (6 steps) on 4 vCPUs (Intel Xeon).", "r²SCAN+U relaxation (8 atoms, 4×4×4 k-mesh, spin-polarised, 2 steps): 29 s on 16 vCPUs (Intel Xeon).", "r²SCAN+U relaxation, stopped by an error (8 atoms, 4×4×4 k-mesh, spin-polarised, 30 steps): 15 min on 4 vCPUs (Intel Xeon).", "r²SCAN+U single point with band energies, 2 runs (8 atoms, 384 k-points, spin-polarised): 31 s (bands at 21 k-points) and 49 s (bands at 144 k-points) on 16 vCPUs (Intel Xeon).", "r²SCAN+U single point with band energies (8 atoms, 48 k-points, bands at 17 k-points, spin-polarised): 24 s on 4 vCPUs (Intel Xeon).", "r²SCAN+U+SOC single point with band energies (8 atoms, 48 k-points, bands at 17 k-points): 41 s on 16 vCPUs (Intel Xeon).", "Together these used 2.8 vCPU-hours."]}}